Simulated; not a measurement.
{"formula": "NiO", "space_group": "Fm-3m", "property": "the optical frequencies, with the atoms that move in each", "method": {"name": "lattice dynamics at Γ, starting from the crystal as relaxed in MS2", "program": "VASP 6.6.1", "run_in": "MS2", "as_run": ["VASP calculated the vibrations at Γ from displacements in MS2, for the relaxed crystal, in its magnetic order and averaged over that order's domains."], "in_general": "The harmonic frequencies at the zone centre of the primitive cell are calculated in the ground state's own method and magnetic order, for a metal or an insulator. They leave out the longitudinal shift, anharmonicity and the rest of the zone, so they can't show that a crystal is stable. Against 15 or more crystals' measurements, r²SCAN's and HSE06's highest frequency was typically 2 or 3% off, more if soft. Our DFT code gives the force constants, or VASP the forces on displaced atoms, from which our own scripts take them. The scripts impose the crystal's symmetry and the acoustic sum rule, and find the modes."}, "notes": ["VASP calculated the vibrations at Γ from displacements in MS2, for the relaxed crystal, in its magnetic order and averaged over that order's domains."], "structure": {"cell": {"a": 4.162}, "sites": [["Ni", "4a", 0, 0, 0], ["O", "4b", 0.5, 0.5, 0.5]], "relaxed_in": "MS2", "starting_structure": "a measured one from the Crystallography Open Database"}, "values": {"lowest_optical_vibration_at_Γ_in_cm⁻¹": 384, "highest_vibration_at_Γ_without_the_longitudinal_shift_in_cm⁻¹": 384}, "notes_on_the_results": {"notes": ["Optical vibrations at Γ in cm⁻¹: 384 (×3). Its kinetic energy is 79% O and 21% Ni. In a polar crystal these are the transverse frequencies.", "Each element's frequency in cm⁻¹, if one of its atoms moved in every primitive cell, all in step, with the other atoms held, as a root mean square over sites and directions: Ni 178 and O 341. That leaves out the forces between an atom and its own copies, the nearest 2.9 Å away, so an atom that moved alone could be far faster. The root mean square of all the frequencies at Γ, with the three acoustic ones as zero, is 272 cm⁻¹."]}, "run_times": {"this_calculation": ["VASP, MS2 forces in one displaced cell for Γ phonons, 4 runs (4 atoms, 500 k-points, spin-polarised): 2.9 to 3.3 min each on 16 vCPUs, summing to 12 min."]}}